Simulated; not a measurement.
{"material": "HfC on AlSb(001)", "family": "semiconductors under one contact", "design": {"semiconductor": "AlSb", "face": "(001)", "contact": "HfC"}, "name": "HfC on AlSb(001)", "semiconductor": "AlSb", "semiconductor_face": "(001)", "contact": "HfC", "contact_structure": "rock salt", "contact_space_group": "Fm-3m", "spin": "none, so any magnetic order is left out", "terminating_element": null, "segregated_element": null, "method": "Periodic cells of alternating semiconductor and contact, each with two interfaces and its own orientation of the contact, which takes the strain. The learned potential PET-MAD chose each cell's endings and arrangement. Our DFT code then relaxed all but the semiconductor's middle in r²SCAN (PAW, 480 eV). A barrier joins r²SCAN's Fermi level to the bulk's HSE06 band edges through the electrostatic potential in that middle, with spin–orbit coupling in the valence edge. It and the interface energy are means of the cell's two interfaces. The interface energy is against the bulk semiconductor and the strained contact, whose strain energy is the learned potential's, at the chemical potentials given, which are in the middle of any range that is left free, and against the pure element for any added atoms. That with no reservoir has each cell at the potentials that favour it least, of those that the two crystals allow. A relaxation has settled once its forces are under 0.12 eV/Å and the next step promises under 0.03 eV, or once they are under 0.35 eV/Å and two steps have gained under 0.03 eV.", "check_against_measurements": {"summary": "The calculated electron barriers were compared with 84 published values, for cleanly laid metals and a few silicides on 16 semiconductors, and their difference between two semiconductors under one contact was 0.42 eV off (root mean square), or 0.38 eV without two partly finished cases. Diamond, SiC, GaN and ZnO were then set aside, as their barriers had been 0.6 to 1.2 eV off in separate checks of changing the contact, and on the other eleven it was 0.30 eV off, against 0.58 eV for predicting none, with barriers that were 0.16 eV too low on average, and nearly 0.4 eV on ZnS, ZnTe and CdTe. The difference between two contacts on one III–V crystal was worse than predicting none, and so was that between two nitrides or other such compounds on Si or Ge. On Ge, counting a later comparison, six of the seven contacts that were calculated under 0.35 eV measure 0.49 to 0.60. The ordered alloys, InAs, GaSb, AlSb, AlP, BP, BAs, BeTe, CdSe, the polar faces of CdS, compound contacts on any of these but Si and Ge, hole barriers, interface energies and the effect of changing the face are unchecked.", "properties": {"electron barrier": {"bar": "missed, with an error in a change of 0.42 eV, against a bar of 0.40 and 1.50 for predicting no change, once two partly finished cases are counted", "least_change_taken_as_resolved": "0.45 eV"}}, "failed": {"a barrier's change between two contacts on one III–V crystal": "an error in a change of 0.22 eV, against a bar of 0.40 and 0.17 for predicting no change", "a barrier's change between two nitrides or other such compounds on Si or Ge": "an error in a change of 0.36 eV, against a bar of 0.40 and 0.26 for predicting no change"}}, "notes": ["every interface is clean and at 0 K; the search lets the outer 3 to 4 Å of each crystal mix, which for a reactive metal can take up most or all of the contact, as that may be only 11 Å thick", "the search is short and can miss the lowest arrangement, and the barriers have no image lowering or band bending", "the k-mesh is shifted to leave out the zone's centre, so states at a band's very edge aren't sampled; a negative barrier means that the Fermi level lies in the band, and its size is rough", "VASP supplied the band edges' small steps from the k-mesh to the true extrema, and the spin–orbit shift"], "electron_barrier_eV": 0.87, "hole_barrier_eV": 0.7, "hse06_band_gap_eV": 1.57, "interface_energy_J_per_m2": 1.52, "interface_energy_with_no_reservoir_J_per_m2": 1.85, "values_are": "means over the cells", "cells_without_a_result": 0, "barrier_standard_error_eV": 0.18, "barrier_standard_error_is": "from the difference between a cell's two interfaces", "chemical_potentials_against_the_elements_eV": {"Al": -0.27, "Sb": -0.27, "Hf": -1.14, "C": -1.14}, "cells": [{"contact_face": "(100)", "contact_strains_percent": [-0.7, -0.7], "area_angstrom2": 95.5, "formula": "C53Al42Hf55Sb40", "electron_barrier_eV": 0.96, "hole_barrier_eV": 0.61, "interface_energy_J_per_m2": 1.64, "rough_electron_barriers_at_the_semiconductors_upper_and_lower_faces_from_the_field_in_its_middle_eV": [1.32, 0.6], "k_mesh": [4, 4, 1], "largest_force_eV_per_angstrom": 0.095, "relaxation_settled": true, "thickest_mixed_layer_angstrom": 0.4, "contact_atoms": 108, "contact_atoms_over_3.6_angstrom_from_the_semiconductors": 79, "structure_from_the_learned_potential": {"lattice_angstrom": [[4.37, 8.74, 0.0], [-8.74, 4.37, 0.0], [-0.781, -0.42, 39.586]], "species": ["Hf", "C", "C", "Hf", "C", "C", "Hf", "Hf", "C", "Hf", "Hf", "C", "C", "C", "C", "Hf", "Hf", "Hf", "Hf", "Hf", "Hf", "Hf", "C", "Hf", "C", "Hf", "Hf", "Hf", "C", "Hf", "C", "C", "C", "C", "C", "Al", "Al", "Al", "Hf", "Sb", "Sb", "Sb", "Sb", "Sb", "Al", "Al", "Al", "Al", "Al", "Sb", "Sb", "Sb", "Sb", "Sb", "Al", "Al", "Al", "Al", "Al", "Sb", "Sb", "Sb", "Sb", "Sb", "Al", "Al", "Al", "Al", "Al", "Sb", "Sb", "Sb", "Sb", "Sb", "Al", "Al", "Al", "Al", "Al", "Sb", "Sb", "Sb", "Sb", "Sb", "Al", "Al", "Al", "Al", "Al", "Sb", "Sb", "Sb", "Sb", "Sb", "Al", "Al", "Al", "Al", "Al", "Sb", "Sb", "Sb", "Sb", "Sb", "Al", "Al", "Al", "Al", "Al", "Sb", "Sb", "Sb", "Sb", "Sb", "Al", "Al", "Al", "Al", "C", "C", "C", "Hf", "C", "Hf", "C", "C", "C", "C", "Hf", "Hf", "Hf", "Hf", "Hf", "Hf", "Hf", "C", "Hf", "Hf", "Hf", "Hf", "Hf", "Hf", "C", "C", "Hf", "Hf", "C", "C", "C", "C", "C", "Hf", "C", "C", "C", "C", "C", "C", "C", "C", "C", "C", "C", "Hf", "Hf", "Hf", "Hf", "Hf", "Hf", "Hf", "Hf", "Hf", "C", "C", "C", "C", "C", "C", "C", "C", "C", "Hf", "Hf", "Hf", "Hf", "Hf", "Hf", "Hf", "Hf", "Hf"], "cartesian_positions_angstrom": [[-2.864, 9.15, -15.582], [0.788, 5.519, -15.46], [-0.682, 2.601, -15.461], [1.51, 3.319, -15.529], [-0.684, 9.882, -15.441], [2.237, 8.43, -15.446], [0.05, 0.422, -15.527], [-1.41, 4.797, -15.526], [-6.49, 5.503, -15.415], [-2.852, 1.879, -15.518], [0.053, 7.702, -15.516], [-3.591, 11.325, -15.414], [-3.598, 4.068, -15.41], [-5.036, 8.43, -15.39], [-2.151, 6.992, -15.395], [2.97, 6.245, -15.499], [-5.769, 3.323, -15.467], [-4.318, 6.257, -15.472], [-0.649, 2.623, -13.282], [0.746, 5.506, -13.272], [-0.568, 9.849, -13.259], [-3.625, 11.471, -13.238], [1.486, 3.317, -13.204], [-3.546, 4.08, -13.206], [-1.381, 4.812, -13.206], [2.235, 8.441, -13.217], [-6.572, 5.502, -13.183], [-5.234, 8.387, -13.181], [0.055, 0.403, -13.183], [-2.02, 6.88, -13.171], [0.052, 7.697, -13.156], [-2.853, 1.888, -13.147], [-5.814, 3.257, -13.104], [2.982, 6.234, -13.102], [-4.318, 6.287, -12.859], [-1.304, 11.456, -11.144], [-5.7, 10.741, -11.154], [-3.09, 1.977, -11.149], [-4.327, 6.43, -10.741], [-2.306, 8.74, -10.488], [-2.306, 4.384, -10.096], [-6.435, 8.496, -10.057], [-6.618, 4.777, -9.922], [2.185, 8.565, -9.902], [-0.198, 8.628, -8.643], [-4.287, 8.846, -8.53], [-0.017, 4.369, -8.589], [-4.388, 4.345, -8.354], [4.338, 8.846, -8.379], [-4.404, 2.066, -6.997], [-4.328, 6.628, -6.949], [-4.337, 10.975, -6.947], [-0.016, 2.284, -6.93], [-0.026, 6.524, -7.001], [2.185, 6.555, -5.408], [-2.185, 2.185, -5.408], [-2.185, 6.555, -5.408], [-2.185, 10.925, -5.408], [-6.555, 6.555, -5.408], [2.185, 8.74, -3.863], [-2.185, 4.37, -3.863], [-2.185, 8.74, -3.863], [-6.555, 4.37, -3.863], [2.185, 4.37, -3.863], [-4.37, 8.74, -2.318], [0.0, 0.0, -2.318], [0.0, 4.37, -2.318], [0.0, 8.74, -2.318], [-4.37, 4.37, -2.318], [-4.37, 10.925, -0.772], [0.0, 2.185, -0.772], [0.0, 6.555, -0.772], [-4.37, 2.185, -0.772], [-4.37, 6.555, -0.772], [-2.185, 6.555, 0.772], [-2.185, 10.925, 0.772], [-6.555, 6.555, 0.772], [2.185, 6.555, 0.772], [-2.185, 2.185, 0.772], [-2.185, 8.74, 2.318], [-6.555, 4.37, 2.318], [2.185, 4.37, 2.318], [2.185, 8.74, 2.318], [-2.185, 4.37, 2.318], [0.0, 4.37, 3.863], [0.0, 8.74, 3.863], [-4.37, 4.37, 3.863], [-4.37, 8.74, 3.863], [-4.37, 13.11, 3.863], [0.0, 6.555, 5.408], [-4.37, 2.185, 5.408], [-4.37, 6.555, 5.408], [-4.37, 10.925, 5.408], [0.0, 2.185, 5.408], [-6.556, 6.552, 6.973], [2.197, 6.602, 6.927], [-2.176, 2.173, 6.972], [-2.196, 6.56, 6.973], [-2.199, 10.873, 6.926], [2.191, 4.441, 8.453], [-6.56, 4.293, 8.454], [-2.279, 8.746, 8.54], [2.277, 8.727, 8.54], [-2.182, 4.366, 8.531], [-0.002, 8.735, 9.923], [-4.411, 4.353, 10.018], [0.043, 4.38, 10.022], [-4.482, 8.752, 10.148], [-8.63, 4.353, 10.146], [-4.91, 6.453, 11.539], [0.541, 2.278, 11.541], [-4.191, 2.107, 11.573], [-0.184, 6.624, 11.572], [-4.373, 10.925, 11.81], [-1.691, 1.811, 12.772], [-2.687, 6.935, 12.776], [-1.861, 9.558, 12.813], [1.845, 7.927, 12.814], [-1.503, 2.187, 14.74], [-2.874, 6.555, 14.742], [1.474, 7.967, 14.784], [-5.126, 5.822, 14.813], [-1.481, 9.516, 14.786], [0.751, 2.924, 14.811], [-5.83, 8.02, 14.847], [-7.286, 5.093, 14.848], [-4.38, 3.666, 14.862], [0.002, 5.079, 14.861], [0.657, 10.261, 14.877], [-0.663, 7.226, 14.875], [-2.188, 4.373, 14.912], [3.694, 8.707, 14.94], [-3.699, 8.778, 14.946], [2.212, 5.773, 14.949], [-2.218, 11.712, 14.949], [-4.373, 10.926, 14.954], [-2.913, 6.561, 17.16], [-1.462, 2.182, 17.155], [-1.459, 9.469, 17.164], [1.454, 8.015, 17.164], [-4.377, 3.662, 17.178], [0.003, 5.082, 17.176], [0.718, 10.192, 17.099], [-0.726, 7.289, 17.099], [-5.836, 7.988, 17.187], [-7.277, 5.125, 17.186], [-5.089, 5.836, 17.109], [0.713, 2.904, 17.105], [-2.189, 4.37, 17.109], [-3.635, 8.729, 17.138], [3.628, 8.751, 17.134], [-4.372, 10.928, 17.22], [2.18, 5.822, 17.147], [-2.187, 11.658, 17.148], [-0.005, 5.097, 19.47], [-5.829, 8.007, 19.48], [-2.914, 6.554, 19.466], [-1.464, 2.185, 19.457], [-7.284, 5.1, 19.478], [-4.372, 3.643, 19.477], [1.452, 8.012, 19.465], [-4.372, 10.923, 19.491], [-1.458, 9.466, 19.467], [3.638, 8.747, 19.482], [-2.182, 11.658, 19.486], [0.725, 10.198, 19.471], [2.179, 5.828, 19.484], [-3.639, 8.737, 19.484], [-0.728, 7.285, 19.472], [0.722, 2.912, 19.477], [-5.096, 5.828, 19.487], [-2.187, 4.371, 19.473], [0.729, 2.908, 21.788], [-5.098, 5.827, 21.825], [-2.191, 4.371, 21.789], [3.642, 8.737, 21.792], [-2.186, 11.648, 21.809], [0.724, 10.197, 21.791], [2.187, 5.822, 21.804], [-3.645, 8.735, 21.815], [-0.734, 7.282, 21.79], [-4.37, 10.934, 21.782], [-1.448, 9.475, 21.775], [1.455, 8.01, 21.78], [-5.837, 8.008, 21.778], [-2.912, 6.547, 21.778], [0.001, 5.101, 21.781], [-7.277, 5.091, 21.793], [-4.378, 3.644, 21.79], [-1.46, 2.188, 21.768]]}, "structure_relaxed_in_r2scan": {"lattice_angstrom": [[4.37, 8.74, 0.0], [-8.74, 4.37, 0.0], [-0.74, -0.433, 39.627]], "species": ["Hf", "C", "C", "Hf", "C", "C", "Hf", "Hf", "C", "Hf", "Hf", "C", "C", "C", "C", "Hf", "Hf", "Hf", "Hf", "Hf", "Hf", "Hf", "C", "Hf", "C", "Hf", "Hf", "Hf", "C", "Hf", "C", "C", "C", "C", "C", "Al", "Al", "Al", "Hf", "Sb", "Sb", "Sb", "Sb", "Sb", "Al", "Al", "Al", "Al", "Al", "Sb", "Sb", "Sb", "Sb", "Sb", "Al", "Al", "Al", "Al", "Al", "Sb", "Sb", "Sb", "Sb", "Sb", "Al", "Al", "Al", "Al", "Al", "Sb", "Sb", "Sb", "Sb", "Sb", "Al", "Al", "Al", "Al", "Al", "Sb", "Sb", "Sb", "Sb", "Sb", "Al", "Al", "Al", "Al", "Al", "Sb", "Sb", "Sb", "Sb", "Sb", "Al", "Al", "Al", "Al", "Al", "Sb", "Sb", "Sb", "Sb", "Sb", "Al", "Al", "Al", "Al", "Al", "Sb", "Sb", "Sb", "Sb", "Sb", "Al", "Al", "Al", "Al", "C", "C", "C", "Hf", "C", "Hf", "C", "C", "C", "C", "Hf", "Hf", "Hf", "Hf", "Hf", "Hf", "Hf", "C", "Hf", "Hf", "Hf", "Hf", "Hf", "Hf", "C", "C", "Hf", "Hf", "C", "C", "C", "C", "C", "Hf", "C", "C", "C", "C", "C", "C", "C", "C", "C", "C", "C", "Hf", "Hf", "Hf", "Hf", "Hf", "Hf", "Hf", "Hf", "Hf", "C", "C", "C", "C", "C", "C", "C", "C", "C", "Hf", "Hf", "Hf", "Hf", "Hf", "Hf", "Hf", "Hf", "Hf"], "cartesian_positions_angstrom": [[-2.91, 9.164, -15.561], [0.739, 5.532, -15.483], [-0.723, 2.616, -15.477], [1.465, 3.341, -15.536], [-0.713, 9.898, -15.464], [2.197, 8.451, -15.468], [0.002, 0.445, -15.532], [-1.45, 4.81, -15.535], [-6.528, 5.527, -15.435], [-2.897, 1.892, -15.525], [0.015, 7.716, -15.529], [-3.635, 11.35, -15.458], [-3.64, 4.087, -15.423], [-5.087, 8.439, -15.427], [-2.191, 6.999, -15.436], [2.927, 6.264, -15.515], [-5.81, 3.343, -15.49], [-4.361, 6.272, -15.508], [-0.69, 2.633, -13.276], [0.708, 5.523, -13.294], [-0.636, 9.856, -13.266], [-3.665, 11.456, -13.258], [1.442, 3.334, -13.231], [-3.572, 4.091, -13.219], [-1.416, 4.839, -13.238], [2.197, 8.46, -13.234], [-6.602, 5.514, -13.197], [-5.264, 8.423, -13.188], [0.027, 0.418, -13.197], [-2.07, 6.926, -13.184], [0.004, 7.71, -13.174], [-2.899, 1.904, -13.162], [-5.862, 3.279, -13.113], [2.914, 6.272, -13.143], [-4.36, 6.307, -12.856], [-1.402, 11.486, -11.169], [-5.604, 10.762, -11.188], [-3.128, 1.986, -11.17], [-4.32, 6.478, -10.755], [-2.223, 8.695, -10.472], [-2.36, 4.374, -10.09], [-6.431, 8.537, -10.093], [-6.569, 4.818, -9.867], [2.179, 8.585, -9.937], [-0.164, 8.592, -8.617], [-4.271, 8.835, -8.562], [-0.018, 4.347, -8.623], [-4.388, 4.342, -8.308], [4.34, 8.829, -8.408], [-4.402, 2.055, -6.972], [-4.325, 6.633, -6.933], [-4.336, 10.959, -6.96], [-0.018, 2.267, -6.938], [-0.017, 6.487, -6.991], [2.185, 6.555, -5.408], [-2.185, 2.185, -5.408], [-2.185, 6.555, -5.408], [-2.185, 10.925, -5.408], [-6.555, 6.555, -5.408], [2.185, 8.74, -3.863], [-2.185, 4.37, -3.863], [-2.185, 8.74, -3.863], [-6.555, 4.37, -3.863], [2.185, 4.37, -3.863], [-4.37, 8.74, -2.318], [0.0, 0.0, -2.318], [0.0, 4.37, -2.318], [0.0, 8.74, -2.318], [-4.37, 4.37, -2.318], [-4.37, 10.925, -0.772], [0.0, 2.185, -0.772], [0.0, 6.555, -0.772], [-4.37, 2.185, -0.772], [-4.37, 6.555, -0.772], [-2.185, 6.555, 0.772], [-2.185, 10.925, 0.772], [-6.555, 6.555, 0.772], [2.185, 6.555, 0.772], [-2.185, 2.185, 0.772], [-2.185, 8.74, 2.318], [-6.555, 4.37, 2.318], [2.185, 4.37, 2.318], [2.185, 8.74, 2.318], [-2.185, 4.37, 2.318], [0.0, 4.37, 3.863], [0.0, 8.74, 3.863], [-4.37, 4.37, 3.863], [-4.37, 8.74, 3.863], [-4.37, 13.11, 3.863], [0.0, 6.555, 5.408], [-4.37, 2.185, 5.408], [-4.37, 6.555, 5.408], [-4.37, 10.925, 5.408], [0.0, 2.185, 5.408], [-6.555, 6.555, 6.965], [2.2, 6.594, 6.934], [-2.175, 2.176, 6.975], [-2.195, 6.564, 6.975], [-2.2, 10.886, 6.934], [2.172, 4.423, 8.442], [-6.541, 4.316, 8.442], [-2.28, 8.75, 8.529], [2.28, 8.73, 8.529], [-2.185, 4.37, 8.518], [0.0, 8.739, 9.916], [-4.396, 4.367, 10.024], [0.026, 4.371, 10.024], [-4.5, 8.736, 10.136], [-8.61, 4.373, 10.136], [-4.874, 6.45, 11.554], [0.503, 2.287, 11.554], [-4.217, 2.106, 11.571], [-0.155, 6.632, 11.568], [-4.37, 10.925, 11.784], [-1.715, 1.811, 12.771], [-2.657, 6.93, 12.771], [-1.875, 9.574, 12.807], [1.873, 7.905, 12.803], [-1.499, 2.198, 14.748], [-2.875, 6.546, 14.749], [1.473, 7.96, 14.786], [-5.114, 5.827, 14.82], [-1.476, 9.522, 14.789], [0.74, 2.914, 14.817], [-5.834, 8.023, 14.857], [-7.28, 5.088, 14.856], [-4.388, 3.667, 14.867], [0.013, 5.074, 14.865], [0.668, 10.245, 14.896], [-0.673, 7.236, 14.894], [-2.187, 4.371, 14.914], [3.681, 8.709, 14.933], [-3.685, 8.773, 14.934], [2.21, 5.774, 14.958], [-2.212, 11.708, 14.959], [-4.371, 10.924, 14.963], [-2.916, 6.563, 17.171], [-1.46, 2.177, 17.172], [-1.458, 9.47, 17.181], [1.455, 8.013, 17.182], [-4.376, 3.66, 17.182], [0.003, 5.082, 17.179], [0.721, 10.193, 17.121], [-0.725, 7.29, 17.122], [-5.833, 7.988, 17.186], [-7.28, 5.122, 17.188], [-5.092, 5.838, 17.127], [0.72, 2.904, 17.127], [-2.188, 4.371, 17.116], [-3.634, 8.727, 17.152], [3.631, 8.754, 17.147], [-4.372, 10.928, 17.222], [2.181, 5.825, 17.162], [-2.184, 11.658, 17.165], [-0.005, 5.096, 19.474], [-5.828, 8.01, 19.49], [-2.912, 6.556, 19.475], [-1.463, 2.189, 19.468], [-7.283, 5.101, 19.486], [-4.372, 3.646, 19.484], [1.456, 8.013, 19.478], [-4.37, 10.924, 19.494], [-1.46, 9.469, 19.48], [3.637, 8.747, 19.495], [-2.185, 11.658, 19.496], [0.725, 10.2, 19.487], [2.182, 5.824, 19.495], [-3.639, 8.738, 19.489], [-0.729, 7.282, 19.481], [0.721, 2.91, 19.489], [-5.096, 5.829, 19.498], [-2.184, 4.372, 19.484], [0.73, 2.914, 21.814], [-5.101, 5.828, 21.838], [-2.192, 4.374, 21.812], [3.645, 8.741, 21.819], [-2.186, 11.652, 21.833], [0.725, 10.203, 21.816], [2.185, 5.829, 21.821], [-3.643, 8.739, 21.853], [-0.732, 7.283, 21.816], [-4.372, 10.933, 21.81], [-1.452, 9.476, 21.799], [1.453, 8.012, 21.798], [-5.835, 8.01, 21.799], [-2.91, 6.551, 21.799], [0.002, 5.1, 21.804], [-7.282, 5.094, 21.813], [-4.372, 3.645, 21.808], [-1.462, 2.189, 21.798]]}}, {"contact_face": "(110)", "contact_strains_percent": [5.3, -0.7], "area_angstrom2": 95.5, "formula": "C46Al39Hf50Sb37", "electron_barrier_eV": 0.79, "hole_barrier_eV": 0.78, "interface_energy_J_per_m2": 1.4, "depth_of_the_deepest_atom_whose_bonding_differs_from_the_bulks_angstrom": 4.5, "k_mesh": [4, 4, 1], "largest_force_eV_per_angstrom": 0.11, "relaxation_settled": true, "thickest_mixed_layer_angstrom": 0.6, "contact_atoms": 96, "contact_atoms_over_3.6_angstrom_from_the_semiconductors": 58, "structure_from_the_learned_potential": {"lattice_angstrom": [[4.37, 8.74, 0.0], [-8.74, 4.37, 0.0], [1.734, 4.133, 36.001]], "species": ["Hf", "Hf", "Hf", "Hf", "Hf", "Hf", "C", "C", "C", "C", "C", "C", "Hf", "Hf", "Hf", "Hf", "Hf", "Hf", "C", "C", "C", "C", "C", "C", "Hf", "Hf", "Hf", "C", "Hf", "Hf", "Hf", "C", "C", "C", "Sb", "Al", "Al", "Sb", "Hf", "Al", "Al", "Sb", "Sb", "Sb", "Sb", "Al", "Al", "Al", "Al", "Al", "Sb", "Sb", "Sb", "Sb", "Sb", "Al", "Al", "Al", "Al", "Al", "Sb", "Sb", "Sb", "Sb", "Sb", "Al", "Al", "Al", "Al", "Al", "Sb", "Sb", "Sb", "Sb", "Sb", "Al", "Al", "Al", "Al", "Al", "Sb", "Sb", "Sb", "Sb", "Sb", "Al", "Al", "Al", "Al", "Al", "Sb", "Sb", "Sb", "Sb", "Sb", "Al", "Al", "Al", "Al", "Al", "Sb", "Sb", "Sb", "Sb", "Sb", "Sb", "Hf", "Al", "Al", "Al", "Al", "Al", "C", "C", "C", "C", "C", "C", "Hf", "Hf", "Hf", "Hf", "Hf", "Hf", "C", "C", "C", "C", "C", "Hf", "C", "Hf", "Hf", "Hf", "Hf", "Hf", "C", "C", "C", "C", "C", "C", "Hf", "Hf", "Hf", "Hf", "Hf", "Hf", "C", "C", "C", "C", "C", "C", "Hf", "Hf", "Hf", "Hf", "Hf", "Hf", "C", "C", "C", "C", "C", "C", "Hf", "Hf", "Hf", "Hf", "Hf", "Hf"], "cartesian_positions_angstrom": [[-7.006, 3.717, -16.181], [-1.179, 0.792, -16.185], [-4.815, 8.107, -16.164], [-4.088, 2.268, -16.171], [1.012, 5.194, -16.156], [-1.907, 6.645, -16.146], [2.106, 7.357, -16.151], [-0.819, 8.824, -16.145], [-3.723, 10.278, -16.143], [-5.913, 5.91, -16.102], [-2.991, 4.453, -16.093], [-0.107, 3.008, -16.088], [-1.533, 3.729, -14.623], [0.646, 8.087, -14.608], [-2.292, 9.559, -14.576], [-5.16, 10.993, -14.564], [-7.352, 6.628, -14.544], [-4.489, 5.23, -14.53], [-8.459, 4.46, -14.472], [-2.639, 1.529, -14.468], [-5.508, 2.99, -14.452], [-6.278, 8.807, -14.436], [-0.476, 5.918, -14.428], [-3.371, 7.383, -14.424], [-1.276, 0.621, -13.021], [-6.959, 3.79, -13.01], [-4.139, 2.112, -12.991], [-5.887, 5.934, -12.969], [-4.881, 8.036, -12.97], [1.061, 5.351, -12.962], [-1.829, 6.849, -12.917], [2.137, 7.32, -12.893], [-0.775, 8.859, -12.886], [-3.768, 10.304, -12.811], [-0.376, 3.058, -11.942], [-2.17, 9.832, -11.718], [0.575, 7.875, -11.678], [-3.39, 4.625, -11.522], [-5.117, 11.152, -11.358], [-6.809, 6.281, -11.316], [-0.931, 5.487, -10.572], [-6.314, 8.753, -10.164], [2.072, 9.355, -10.042], [-6.946, 3.934, -10.031], [-2.194, 8.072, -9.823], [-4.533, 4.356, -8.828], [0.106, 4.461, -8.528], [-0.017, 8.753, -8.432], [4.14, 8.732, -8.402], [-4.324, 8.66, -8.379], [-4.376, 2.273, -7.025], [-4.414, 6.417, -6.998], [-4.394, 10.896, -6.917], [-0.0, 2.242, -6.99], [0.064, 6.574, -6.9], [2.185, 6.555, -5.408], [-2.185, 2.185, -5.408], [-2.185, 6.555, -5.408], [-2.185, 10.925, -5.408], [-6.555, 6.555, -5.408], [2.185, 8.74, -3.863], [-2.185, 4.37, -3.863], [-2.185, 8.74, -3.863], [-6.555, 4.37, -3.863], [2.185, 4.37, -3.863], [-4.37, 8.74, -2.318], [0.0, 0.0, -2.318], [0.0, 4.37, -2.318], [0.0, 8.74, -2.318], [-4.37, 4.37, -2.318], [-4.37, 10.925, -0.772], [0.0, 2.185, -0.772], [0.0, 6.555, -0.772], [-4.37, 2.185, -0.772], [-4.37, 6.555, -0.772], [-2.185, 6.555, 0.772], [-2.185, 10.925, 0.772], [-6.555, 6.555, 0.772], [2.185, 6.555, 0.772], [-2.185, 2.185, 0.772], [-2.185, 8.74, 2.318], [-6.555, 4.37, 2.318], [2.185, 4.37, 2.318], [2.185, 8.74, 2.318], [-2.185, 4.37, 2.318], [0.0, 4.37, 3.863], [0.0, 8.74, 3.863], [-4.37, 4.37, 3.863], [-4.37, 8.74, 3.863], [-4.37, 13.11, 3.863], [0.0, 6.555, 5.408], [-4.37, 2.185, 5.408], [-4.37, 6.555, 5.408], [-4.37, 10.925, 5.408], [0.0, 2.185, 5.408], [-6.572, 6.641, 6.893], [2.211, 6.621, 6.835], [-2.228, 2.053, 7.05], [-2.176, 6.53, 7.174], [-2.152, 11.018, 6.988], [1.482, 8.529, 8.442], [-6.438, 8.876, 8.334], [-6.377, 4.539, 8.564], [-1.718, 9.078, 8.943], [-3.46, 3.971, 8.92], [-0.48, 2.646, 9.259], [-2.362, 6.453, 10.104], [0.596, 4.829, 10.461], [-5.119, 8.189, 10.515], [-0.19, 10.758, 10.558], [-3.212, 11.948, 10.559], [2.776, 9.341, 10.576], [-0.871, 5.753, 11.531], [-3.818, 7.081, 11.576], [4.197, 8.547, 11.716], [1.26, 10.012, 11.729], [-1.622, 11.522, 11.746], [2.029, 4.208, 11.729], [-2.017, 3.451, 11.751], [-2.709, 9.355, 11.784], [-4.916, 4.887, 11.782], [0.2, 7.901, 11.804], [0.901, 2.034, 11.811], [-5.59, 10.756, 11.856], [-3.46, 4.22, 13.26], [-0.535, 2.756, 13.262], [-6.346, 5.663, 13.273], [1.637, 7.136, 13.286], [-1.248, 8.578, 13.287], [-2.35, 6.408, 13.346], [-4.184, 10.05, 13.322], [0.567, 4.958, 13.36], [-5.275, 7.834, 13.376], [-3.075, 12.243, 13.416], [2.734, 9.298, 13.418], [-0.176, 10.764, 13.419], [-0.908, 5.674, 14.934], [-3.799, 7.121, 14.939], [2.012, 4.213, 14.957], [1.286, 10.04, 14.984], [4.197, 8.588, 14.987], [-1.629, 11.497, 14.988], [-1.988, 3.497, 14.982], [-2.722, 9.309, 15.004], [-4.895, 4.946, 14.998], [0.185, 7.853, 15.004], [0.924, 2.034, 15.006], [3.105, 6.394, 15.022], [-1.267, 8.582, 16.604], [-3.444, 4.215, 16.581], [-4.179, 10.038, 16.608], [-6.359, 5.672, 16.585], [1.645, 7.126, 16.608], [-0.536, 2.761, 16.581], [-3.084, 12.229, 16.622], [-5.268, 7.856, 16.602], [2.74, 9.318, 16.625], [0.556, 4.943, 16.598], [-0.171, 10.773, 16.626], [-2.354, 6.4, 16.599], [-3.809, 7.131, 18.235], [-1.632, 11.494, 18.255], [2.018, 4.216, 18.234], [4.193, 8.581, 18.255], [-0.897, 5.674, 18.232], [1.281, 10.039, 18.256], [3.105, 6.404, 18.231], [0.922, 2.031, 18.218], [0.188, 7.86, 18.213], [-1.993, 3.489, 18.209], [-2.719, 9.316, 18.231], [-4.9, 4.945, 18.217]]}, "structure_relaxed_in_r2scan": {"lattice_angstrom": [[4.37, 8.74, 0.0], [-8.74, 4.37, 0.0], [1.695, 4.194, 36.025]], "species": ["Hf", "Hf", "Hf", "Hf", "Hf", "Hf", "C", "C", "C", "C", "C", "C", "Hf", "Hf", "Hf", "Hf", "Hf", "Hf", "C", "C", "C", "C", "C", "C", "Hf", "Hf", "Hf", "C", "Hf", "Hf", "Hf", "C", "C", "C", "Sb", "Al", "Al", "Sb", "Hf", "Al", "Al", "Sb", "Sb", "Sb", "Sb", "Al", "Al", "Al", "Al", "Al", "Sb", "Sb", "Sb", "Sb", "Sb", "Al", "Al", "Al", "Al", "Al", "Sb", "Sb", "Sb", "Sb", "Sb", "Al", "Al", "Al", "Al", "Al", "Sb", "Sb", "Sb", "Sb", "Sb", "Al", "Al", "Al", "Al", "Al", "Sb", "Sb", "Sb", "Sb", "Sb", "Al", "Al", "Al", "Al", "Al", "Sb", "Sb", "Sb", "Sb", "Sb", "Al", "Al", "Al", "Al", "Al", "Sb", "Sb", "Sb", "Sb", "Sb", "Sb", "Hf", "Al", "Al", "Al", "Al", "Al", "C", "C", "C", "C", "C", "C", "Hf", "Hf", "Hf", "Hf", "Hf", "Hf", "C", "C", "C", "C", "C", "Hf", "C", "Hf", "Hf", "Hf", "Hf", "Hf", "C", "C", "C", "C", "C", "C", "Hf", "Hf", "Hf", "Hf", "Hf", "Hf", "C", "C", "C", "C", "C", "C", "Hf", "Hf", "Hf", "Hf", "Hf", "Hf", "C", "C", "C", "C", "C", "C", "Hf", "Hf", "Hf", "Hf", "Hf", "Hf"], "cartesian_positions_angstrom": [[-7.014, 3.666, -16.208], [-1.181, 0.755, -16.223], [-4.806, 8.081, -16.192], [-4.096, 2.239, -16.199], [1.017, 5.167, -16.206], [-1.91, 6.617, -16.18], [2.104, 7.321, -16.172], [-0.818, 8.794, -16.168], [-3.719, 10.241, -16.157], [-5.915, 5.876, -16.14], [-2.985, 4.42, -16.116], [-0.122, 2.98, -16.122], [-1.527, 3.695, -14.678], [0.646, 8.073, -14.64], [-2.268, 9.529, -14.591], [-5.152, 10.946, -14.584], [-7.349, 6.58, -14.605], [-4.517, 5.179, -14.587], [-8.468, 4.415, -14.495], [-2.645, 1.496, -14.493], [-5.496, 2.974, -14.469], [-6.268, 8.766, -14.46], [-0.476, 5.88, -14.454], [-3.372, 7.338, -14.46], [-1.284, 0.576, -13.051], [-6.968, 3.744, -13.02], [-4.109, 2.103, -12.985], [-5.954, 5.885, -13.016], [-4.862, 7.966, -12.994], [1.06, 5.304, -13.025], [-1.821, 6.84, -12.94], [2.131, 7.254, -12.902], [-0.756, 8.832, -12.892], [-3.776, 10.245, -12.803], [-0.394, 3.02, -11.989], [-2.15, 9.824, -11.722], [0.602, 7.836, -11.705], [-3.511, 4.839, -11.46], [-5.102, 11.14, -11.366], [-6.781, 6.261, -11.318], [-0.951, 5.396, -10.611], [-6.277, 8.716, -10.173], [2.068, 9.316, -10.056], [-6.986, 3.948, -10.021], [-2.156, 8.102, -9.789], [-4.578, 4.384, -8.838], [0.131, 4.472, -8.548], [0.002, 8.773, -8.416], [4.126, 8.759, -8.391], [-4.291, 8.686, -8.382], [-4.37, 2.293, -7.018], [-4.412, 6.437, -6.994], [-4.396, 10.917, -6.912], [-0.004, 2.265, -6.977], [0.064, 6.577, -6.896], [2.185, 6.555, -5.408], [-2.185, 2.185, -5.408], [-2.185, 6.555, -5.408], [-2.185, 10.925, -5.408], [-6.555, 6.555, -5.408], [2.185, 8.74, -3.863], [-2.185, 4.37, -3.863], [-2.185, 8.74, -3.863], [-6.555, 4.37, -3.863], [2.185, 4.37, -3.863], [-4.37, 8.74, -2.318], [0.0, 0.0, -2.318], [0.0, 4.37, -2.318], [0.0, 8.74, -2.318], [-4.37, 4.37, -2.318], [-4.37, 10.925, -0.772], [0.0, 2.185, -0.772], [0.0, 6.555, -0.772], [-4.37, 2.185, -0.772], [-4.37, 6.555, -0.772], [-2.185, 6.555, 0.772], [-2.185, 10.925, 0.772], [-6.555, 6.555, 0.772], [2.185, 6.555, 0.772], [-2.185, 2.185, 0.772], [-2.185, 8.74, 2.318], [-6.555, 4.37, 2.318], [2.185, 4.37, 2.318], [2.185, 8.74, 2.318], [-2.185, 4.37, 2.318], [0.0, 4.37, 3.863], [0.0, 8.74, 3.863], [-4.37, 4.37, 3.863], [-4.37, 8.74, 3.863], [-4.37, 13.11, 3.863], [0.0, 6.555, 5.408], [-4.37, 2.185, 5.408], [-4.37, 6.555, 5.408], [-4.37, 10.925, 5.408], [0.0, 2.185, 5.408], [-6.577, 6.618, 6.891], [2.233, 6.583, 6.84], [-2.225, 1.996, 7.072], [-2.174, 6.561, 7.156], [-2.154, 10.986, 6.975], [1.599, 8.461, 8.465], [-6.389, 8.827, 8.313], [-6.443, 4.502, 8.503], [-1.9, 9.114, 9.008], [-3.516, 3.973, 8.948], [-0.542, 2.703, 9.26], [-2.396, 6.454, 10.105], [0.559, 4.855, 10.454], [-5.221, 8.147, 10.547], [-0.248, 10.766, 10.551], [-3.231, 12.058, 10.581], [2.763, 9.379, 10.586], [-0.913, 5.797, 11.525], [-3.848, 7.109, 11.566], [4.162, 8.595, 11.745], [1.22, 10.043, 11.725], [-1.661, 11.55, 11.756], [1.97, 4.245, 11.75], [-2.069, 3.455, 11.786], [-2.772, 9.398, 11.804], [-4.981, 4.927, 11.798], [0.167, 7.937, 11.808], [0.87, 2.061, 11.842], [-5.63, 10.797, 11.884], [-3.509, 4.248, 13.254], [-0.579, 2.784, 13.269], [-6.392, 5.697, 13.306], [1.595, 7.166, 13.296], [-1.287, 8.615, 13.281], [-2.399, 6.437, 13.354], [-4.237, 10.084, 13.34], [0.536, 4.983, 13.384], [-5.338, 7.872, 13.415], [-3.113, 12.284, 13.445], [2.69, 9.326, 13.434], [-0.227, 10.793, 13.434], [-0.95, 5.704, 14.935], [-3.843, 7.154, 14.938], [1.969, 4.24, 14.979], [1.247, 10.077, 14.993], [4.156, 8.619, 15.005], [-1.674, 11.521, 14.994], [-2.034, 3.522, 15.003], [-2.771, 9.34, 15.018], [-4.942, 4.984, 15.021], [0.137, 7.877, 15.011], [0.881, 2.062, 15.025], [3.066, 6.42, 15.04], [-1.308, 8.61, 16.605], [-3.481, 4.245, 16.589], [-4.218, 10.069, 16.613], [-6.401, 5.7, 16.596], [1.605, 7.157, 16.608], [-0.58, 2.792, 16.589], [-3.122, 12.262, 16.63], [-5.313, 7.88, 16.616], [2.694, 9.339, 16.622], [0.514, 4.97, 16.602], [-0.214, 10.796, 16.63], [-2.399, 6.427, 16.608], [-3.849, 7.158, 18.233], [-1.669, 11.525, 18.253], [1.976, 4.242, 18.239], [4.153, 8.608, 18.26], [-0.941, 5.702, 18.229], [1.242, 10.073, 18.249], [3.068, 6.428, 18.222], [0.88, 2.057, 18.224], [0.14, 7.886, 18.202], [-2.033, 3.518, 18.214], [-2.77, 9.342, 18.224], [-4.94, 4.97, 18.225]]}}], "notes_on_the_results": {"notes": ["the search could add or remove atoms at the chemical potentials given, as if from a reservoir, and the interface energy includes what that gained; had the two crystals been their only source, with pure elements left over, the same cells would give 1.85 J/m², or less if those elements reacted in turn"]}, "run_times": ["structure search with the learned potential PET-MAD, 5 runs (82 to 190 atoms): 424 to 936 s each on 16 vCPUs (AMD EPYC, Intel Xeon).", "r²SCAN relaxation in our DFT code, 2 runs (172 to 190 atoms): 522 to 1,081 s each on 16 vCPUs (AMD EPYC, Intel Xeon).", "r²SCAN single point in our DFT code (190 atoms): 523 s on 60 vCPUs (AMD EPYC).", "r²SCAN single point in our DFT code (172 atoms): 280 s on 60 vCPUs (Intel Xeon)."]}